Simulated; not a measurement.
{"formula": "TiSnO4", "space_group": "I4_1md", "property": "Seebeck coefficient against doping and temperature", "of": {"carriers": "holes"}, "method": {"name": "Boltzmann equation at a constant relaxation time, on HSE06's bands with spin–orbit coupling, as our own script fitted them to its levels and r²SCAN's", "program": "The DFT code and BoltzTraP2 26.3.1"}, "notes": ["BoltzTraP2 interpolated the bands from 79 k-points that symmetry leaves distinct, and misses further points near the edges by about 1 meV.", "Each mass is that of one parabolic band with as many holes and the same conductivity or Seebeck coefficient.", "The values without an axis are for grains of all orientations side by side.", "While one sign of carrier conducts, the coefficient depends on how the relaxation time changes with energy, and not on its length. The second set of values has scattering in proportion to the density of states, which in doped crystals missed measurements by more, nearly always falling short, and sometimes had the wrong sign.", "Doping only moves the Fermi level in the static crystal's bands, which is crude at 10²¹ per cm³. Phonon drag and polarons are left out, and whether the crystal can be so doped or so heated isn't calculated.", "The remaining notes are on the crystal's structure and ground state.", "The gap in r²SCAN is typically 20 to 30% too narrow, by our tests."], "caution": "Some of these results are doubtful; see the notes after them.", "values": {"net_doping_per_cm3": [1e+18, 1e+19, 1e+20, 1e+21], "seebeck_coefficient_microvolt_per_K": {"300 K": [561, 364, 177, 51], "600 K": [651, 453, 259, 98], "900 K": [707, 509, 313, 139]}, "seebeck_coefficient_with_scattering_by_density_of_states_microvolt_per_K": {"300 K": [511, 315, 136, 24], "600 K": [599, 401, 209, 52], "900 K": [648, 450, 255, 80]}, "seebeck_coefficient_by_axis_microvolt_per_K": {"a": {"300 K": [560, 363, 176, 51], "600 K": [651, 453, 259, 97], "900 K": [706, 508, 312, 138]}, "c": {"300 K": [563, 365, 178, 51], "600 K": [653, 455, 261, 100], "900 K": [710, 512, 316, 142]}}, "conductivity_over_relaxation_time_1e18_per_ohm_m_s": {"300 K": [0.016, 0.16, 1.6, 15], "600 K": [0.016, 0.16, 1.5, 14], "900 K": [0.015, 0.14, 1.4, 13]}, "conductivity_over_relaxation_time_by_axis_1e18_per_ohm_m_s": {"a": {"300 K": [0.018, 0.18, 1.8, 16], "600 K": [0.017, 0.17, 1.7, 15], "900 K": [0.016, 0.16, 1.6, 14]}, "c": {"300 K": [0.013, 0.13, 1.3, 12], "600 K": [0.012, 0.12, 1.2, 11], "900 K": [0.012, 0.12, 1.1, 10]}}, "fermi_level_below_the_valence_band_top_eV": {"300 K": [-0.1, -0.04, 0.03, 0.2], "600 K": [-0.26, -0.14, -0.01, 0.19], "900 K": [-0.45, -0.27, -0.08, 0.16]}, "conductivity_mass_in_electron_masses": {"300 K": [1.7, 1.7, 1.7, 1.9], "600 K": [1.8, 1.8, 1.8, 2.0], "900 K": [1.9, 1.9, 2.0, 2.2]}, "seebeck_mass_in_electron_masses": {"300 K": [1.7, 1.7, 1.7, 1.7], "600 K": [1.7, 1.7, 1.7, 1.8], "900 K": [1.7, 1.7, 1.8, 1.8]}, "highest_power_factor_over_relaxation_time_1e10_W_per_m_K2_s": {"300 K": 5.3, "600 K": 14, "900 K": 25}, "doping_at_that_power_factor_per_cm3": {"300 K": 2e+20, "600 K": 5e+20, "900 K": 1e+21}, "seebeck_coefficient_at_that_power_factor_microvolt_per_K": {"300 K": 136, "600 K": 141, "900 K": 139}, "gap_of_these_bands_eV": 3.44}, "structure": {"cell": {"a": 6.618, "c": 6.177}, "sites": [["Ti", "4a", 0, 0, 0], ["Sn", "4a", 0, 0, 0.4978], ["O", "8b", 0, 0.1932, 0.7589], ["O", "8b", 0, 0.1965, 0.2363]], "relaxed_in": "r²SCAN", "starting_structure": "a calculated one from the Alexandria database"}, "ground_state": {"method": "r²SCAN", "program": "dft", "energy_above_hull_meV_per_atom": 49, "magnetic_order": "none"}, "notes_on_the_results": {"notes": ["The bands are r²SCAN's, corrected by a fit to HSE06's own levels at 45 k-points. Near the edges the fit misses a point that is left out of it by about 2 meV, on average.", "The bands have a gap of 3.44 eV, against a gap of 2.20 eV in r²SCAN with spin–orbit coupling.", "Within 0.3 eV of their top, the valence bands have maxima at Γ (one valley).", "The highest power factor is sought among the dopings of 10¹⁷ to 10²¹ per cm³ that give the coefficient the carriers' own sign, and leave the Fermi level within 0.5 eV of the gap. At 900 K it is still rising at one of those limits.", "The remaining notes are on the crystal's structure and ground state.", "Another structure of this formula, one from the Materials Project in space group Cmmm, lies 24 meV per atom below the crystal."], "on_the_method": {"known_error": "In our only tests with gaps over 1 eV in r²SCAN, on three oxides and TiCoSb, whose gaps reach 2.2 eV, it fell short of all 14 measured coefficients, typically by a third."}}, "run_times": {"this_property": ["r²SCAN+SOC single point with band energies, 3 runs (12 atoms, 4×4×4 k-mesh): from 12 s (bands at 16 k-points) to 16 s (bands at 36 k-points) on 16 vCPUs (AMD EPYC), summing to 43 s.", "r²SCAN+SOC single point with band energies, 2 runs (12 atoms, 4×4×4 k-mesh): 13 s (bands at 4 k-points) and 23 s (bands at 6 k-points) on 4 vCPUs (AMD EPYC).", "Gaussian-process model of a hybrid's correction to the bands, 3 runs: 1 to 2 s each on 4 vCPUs (Intel Xeon), summing to 4 s.", "HSE06+SOC single point with band energies, 2 runs (12 atoms, 3×3×3 k-mesh, light settings): 95 s (bands at 17 k-points) and 2.5 min (bands at 22 k-points) on 16 vCPUs (AMD EPYC).", "BoltzTraP2, band interpolation and Boltzmann transport (12 atoms, 24 bands, 79 irreducible k-points): 13 s on 4 vCPUs (Intel Xeon).", "BoltzTraP2, band interpolation and search for valleys (12 atoms, 24 bands, 79 irreducible k-points): 2 s on 4 vCPUs (Intel Xeon).", "Together these used 81 vCPU-minutes."]}}